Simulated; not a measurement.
{"formula": "SrCrO4", "space_group": "I4_1/a", "property": "Bader charges", "method": {"name": "r²SCAN, with Bader's analysis of the density", "program": "our DFT code", "known_error": "In our tests on over 100 crystals, our DFT code's and VASP's mean charges of an element differed by 0.01 e in the median, and by about 0.3 e at most, in perchlorates, where our DFT code's match a calculation with all the electrons."}, "notes": ["A Bader charge is not an oxidation state: in a salt it's usually smaller, and in an alloy it also counts how the atoms share the space.", "Our own script averages the atoms' charges, and gives any maximum of the density on a bond between two like atoms of a non-metal or metalloid to those atoms.", "The remaining notes are on the crystal's structure and ground state.", "In a chromate or an alkali metal's vanadate, the gap in r²SCAN can be too wide, as four were by 15 to 23% in our tests."], "structure": {"origin_choice": 2, "cell": {"a": 5.189, "c": 12.325}, "sites": [["Sr", "4a", 0, 0.25, 0.125], ["Cr", "4b", 0, 0.25, 0.625], ["O", "16f", 0.1067, 0.0101, 0.6995]], "relaxed_in": "r²SCAN", "starting_structure": "a calculated one from the Open Quantum Materials Database"}, "values": {"mean_charges_e": {"Sr": 1.71, "Cr": 2.21, "O": -0.98}, "mean_basin_volumes_Å3": {"Sr": 16.6, "Cr": 6.8, "O": 14.9}}, "ground_state": {"method": "r²SCAN", "program": "our DFT code", "energy_above_hull_meV_per_atom": 14, "magnetic_order": "none"}, "notes_on_the_results": {"notes": ["The remaining notes are on the crystal's structure and ground state.", "The crystal lies 14 meV per atom above another structure of this formula, a measured one (COD 9014695) in space group P2_1/c."]}, "run_times": {"this_property": ["Our DFT code, r²SCAN single point with Bader charges (12 atoms, 245 k-points): 12 s on 4 vCPUs (AMD EPYC)."]}}